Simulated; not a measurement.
{"formula": "Cd2GeSe4", "space_group": "I-42m", "property": "refractive index and optical absorption", "method": {"name": "r²SCAN+rVV10 by independent particles, moved to HSE06's gap, without excitons, local fields, phonons or spin–orbit coupling", "program": "dft", "known_error": "In our tests on 54 crystals with direct gaps over 1.2 eV, it missed the refractive index measured below the gap by 3% on average, while Abbe numbers were about a quarter too high, and absorption near the edge was often only half the measured."}, "notes": ["The onsets share the error of HSE06's gap. In our tests on 150 semiconductors to which it gave 1 to 4 eV, HSE06 missed the measured gap by 0.3 eV on average, and was up to about 1 eV too narrow in ionic ones.", "The remaining notes are on the crystal's structure and ground state.", "The gap in r²SCAN+rVV10 is typically 20 to 30% too narrow, by our tests."], "caution": "Some of these results are doubtful; see the notes after them.", "structure": {"cell": {"a": 6.107, "c": 10.481}, "sites": [["Cd", "4d", 0, 0.5, 0.25], ["Ge", "2a", 0, 0, 0], ["Se", "8i", 0.2427, 0.2427, 0.1044]], "relaxed_in": "r²SCAN+rVV10", "starting_structure": "a calculated one, made by putting other elements into a structure from the Materials Project or the Crystallography Open Database and relaxing it with the learned potential PET-OMat"}, "values": {"refractive_index_at_long_wavelengths": 2.51, "electronic_permittivity": 6.29, "refractive_index_at_589_nm": 2.74, "refractive_index_at_589_nm_by_polarisation": {"across c": 2.77, "along c": 2.69}, "birefringence_at_long_wavelengths": 0.072, "birefringence_at_589_nm": 0.083, "abbe_number": null, "onset_of_direct_absorption_at_1_per_μm_eV": 2.4, "onset_above_band_gap_eV": 0.05, "onset_of_direct_absorption_at_10_per_μm_eV": 3.1, "direct_absorption_at_589_nm_per_μm": 0, "efficiency_of_an_ideal_solar_cell_0.5_μm_thick_by_direct_absorption_percent": 13.9}, "ground_state": {"method": "r²SCAN+rVV10", "program": "dft", "energy_above_hull_meV_per_atom": 10, "magnetic_order": "none"}, "notes_on_the_results": {"notes": ["Every transition is moved up by 0.51 eV, which makes the least direct gap 2.37 eV, as in HSE06. That is also its band gap, to within 0.02 eV.", "The transition across r²SCAN+rVV10's least direct gap, at Γ, is allowed: its Kane energy 2|p|²/m is 6.95 eV, as a mean over polarisations (10 across c and 0.00 along c). That is summed over the 2 transitions within about 0.03 eV of the lowest.", "Some polarisation reaches 1 per μm at 2.39 eV, and at 2.53 eV all of them do, a spread of 0.14 eV. By axis, it is first reached at 2.39 eV across c and 2.53 eV along c.", "Up to 9 eV, the mean ε₂, smoothed by 0.1 eV, has peaks of 4.7 at 3.4 eV and 11 at 5.3 eV.", "The mean index rises by 0.2764 from 656 to 486 nm, for an Abbe number of 6.3, which doesn't count, since the crystal absorbs at or near those wavelengths.", "Sunlight (AM1.5G) offers 8.1 mA/cm² above the band gap of 2.35 eV, of which a film 500 nm thick on a mirror, with no reflection at its front, absorbs 7.4. With only the radiative loss of a perfect absorber with that gap, a film's efficiency would be 13.9%.", "Spin–orbit coupling, which is left out, narrows the band gap by 0.06 eV, and may move the onsets by as much.", "The remaining notes are on the crystal's structure and ground state.", "The crystal lies 10 meV per atom above another structure of this formula, one built by analogy with a form of Hg₂GeSe₄, in space group I-4."]}, "run_times": {"this_property": ["HSE06 single point with band energies (7 atoms, 75 k-points, bands at 5 k-points): 32 s on 16 vCPUs (Intel Xeon 6975P-C).", "r²SCAN+rVV10 single point with independent-particle optics (7 atoms, 5×5×5 k-mesh, 95 bands, k·p interpolation between the k-points): 55 s on 4 vCPUs (Intel Xeon).", "r²SCAN+rVV10 single point with independent-particle optics (7 atoms, 5×5×5 k-mesh, 1 k-point for the optics, 14 empty bands): 42 s on 4 vCPUs (Intel Xeon).", "Together these used 15 vCPU-minutes."]}}